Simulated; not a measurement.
{"formula": "NbCo4Ir", "space_group": "F-43m", "property": "electric field gradients and quadrupole couplings", "method": {"name": "r²SCAN", "program": "dft", "known_error": "In our tests on 74 crystals, none a known magnet or with a U, 83 quadrupole couplings lay typically 10% from the measured ones, but small ones can be far off, and in four salts with nearly degenerate d orbitals Fe's Mössbauer splittings were mostly 1.6 to 3 times too large."}, "notes": ["The gradients are for atoms at rest. Vzz is the tensor's principal value of largest size. A coupling is the size of eQVzz/h, for the isotope's tabulated quadrupole moment Q (Stone, IAEA, INDC(NDS)-0833, 2021).", "Spin–orbit coupling is left out, which can move the gradients at and beside Ir. In our tests it moved some heavy elements' by next to nothing, and Bi's in Bi₂Se₃ by over half.", "The gradients are those of the magnetic state, whose order, uneven filling of the orbitals or slight distortion can give a site a gradient or an asymmetry that the structure's symmetry forbids. Where it makes a site's atoms differ, the largest is given. An NQR line leaves out the hyperfine field of that order, which would split it.", "The remaining notes are on the crystal's structure and ground state.", "r²SCAN puts the magnetic metals Cr, Fe and Co too low in energy beside many of their compounds, so one that has been made can seem unstable, most of all where that element is among its competing phases.", "r²SCAN can give a metal moments that are too large, or that the real one lacks, and can choose the wrong order."], "values": {"sites": {"Nb": {"Vzz_1e21_V_per_m2": 0.0}, "Co": {"Vzz_1e21_V_per_m2": -4.7, "asymmetry": 0.0, "Vzz_axis": "along ⟨111⟩", "isotope": "59Co", "quadrupole_coupling_size_MHz": 47.7, "highest_NQR_line_MHz": 10.2}, "Ir": {"Vzz_1e21_V_per_m2": 0.0}}}, "structure": {"cell": {"a": 6.674}, "sites": [["Nb", "4a", 0, 0, 0], ["Co", "16e", 0.6246, 0.6246, 0.6246], ["Ir", "4c", 0.25, 0.25, 0.25]], "relaxed_in": "r²SCAN", "starting_structure": "a calculated one from the Alexandria database"}, "ground_state": {"method": "r²SCAN", "program": "dft", "energy_above_hull_meV_per_atom": 16, "magnetic_order": "ferromagnetic"}, "notes_on_the_results": {"notes": ["Among the atoms of Co, Vzz lies along 4 different directions.", "By Löwdin's projections, Co's d orbitals hold 7.70 electrons, and dxy + dx²−y² − (dxz + dyz)/2 − dz² is −0.07, with z along the axis of Vzz. These counts move charge from anions to cations, so they compare only between sites with like neighbours, and to about 0.03 electron. A positive imbalance makes Vzz more positive, but uneven p orbitals, which aren't counted, often outweigh it."]}, "run_times": {"this_property": ["r²SCAN single point with electric field gradients, 2 runs (6 atoms, spin-polarised): 1.7 min (14×14×14 k-mesh) and 2.9 min (17×17×17 k-mesh) on 4 vCPUs (AMD EPYC).", "r²SCAN single point (6 atoms, 11×11×11 k-mesh, spin-polarised): 49 s on 4 vCPUs (AMD EPYC).", "Together these used 22 vCPU-minutes."]}}